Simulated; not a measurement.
{"formula": "Hg4SiSe6", "space_group": "Cc", "property": "spin–orbit splittings at the band edges", "method": {"name": "r²SCAN with spin–orbit coupling", "program": "dft", "known_error": "In our tests on 11 semiconductors with no atom heavier than tellurium, r²SCAN's split-off energies were typically 5% under the measured ones (in Carrier and Wei, arXiv:cond-mat/0403409), while its gaps are usually too narrow, and its spin splittings have had only one test against measurement (Sakano et al., arXiv:1205.3005)."}, "notes": ["The bands, and so the gap, were made self-consistent with spin–orbit coupling, with no atom moved.", "Coordinates of k are in the reciprocal axes of the conventional cell."], "caution": "Some of these results are doubtful; see the notes after them.", "values": {"r²SCAN_gap_without_the_coupling_eV": 0.35, "r²SCAN_gap_with_the_coupling_eV": 0.28, "valence_top_at": "near k = (0.05, 0, 0.03)", "conduction_bottom_at": "Γ", "valence_spin_splitting_meV": 22, "valence_spin_splitting_coefficient_α_eV_Å": 0.4, "conduction_spin_splitting_meV": 0, "conduction_spin_splitting_coefficient_α_eV_Å": 0.25}, "structure": {"cell": {"a": 12.873, "b": 7.449, "c": 12.806, "beta": 109.63}, "sites": [["Hg", "4a", 0, 0.0388, 0], ["Hg", "4a", 0.1195, 0.2992, 0.3468], ["Hg", "4a", 0.3047, 0.3855, 0.6949], ["Hg", "4a", 0.3204, 0.0862, 0.0205], ["Si", "4a", 0.0555, 0.2378, 0.7596], ["Se", "4a", 0.0968, 0.4813, 0.6731], ["Se", "4a", 0.1286, 0.279, 0.946], ["Se", "4a", 0.132, 0.0056, 0.2105], ["Se", "4a", 0.3142, 0.2634, 0.5043], ["Se", "4a", 0.3704, 0.2527, 0.2171], ["Se", "4a", 0.4296, 0.2476, 0.886]], "relaxed_in": "r²SCAN+rVV10", "starting_structure": "a measured one from the Crystallography Open Database"}, "ground_state": {"method": "r²SCAN+rVV10", "program": "dft", "energy_above_hull_meV_per_atom": 6, "magnetic_order": "none"}, "notes_on_the_results": {"notes": ["r²SCAN's gap with the coupling, 0.28 eV, is well under HSE06's with spin–orbit coupling, 0.65, which can make the spin splittings many times too large.", "Without the coupling, the valence edge at Γ has three levels within 64 meV. With it, the second pair of levels there lies 83 meV lower than the first, and the third 120 meV lower. The closest fit to one threefold level has a split-off energy of 86 meV, with the reverse of the coupling's sign in p orbitals. That doesn't count as a value, since without the coupling another level lies only 69 meV beyond them, and may be among those pairs.", "Without the coupling, the conduction edge isn't a threefold level that lies clear of the other bands, so it gets no split-off energy.", "Spins at the valence edge: the band's two branches lie 22 meV apart. The edge lies 0.034 Å⁻¹ from Γ, where time reversal makes them meet, and 7.1 meV higher than the band there. Near Γ they part by 2αk, with a linear coefficient α of 0.40 eV Å roughly along [2 0 3], 0.32 along [0 1 0], and next to nothing at right angles to both. The spins circle round the point at right angles to k, in Rashba's pattern. Their component along any one axis makes up at most 64% of their squared length, with each direction of k weighted by its splitting squared. Rashba's pattern makes up 97% of the spins' squared length, with the same weights.", "Spins at the conduction edge: the band's two branches lie within 1 meV of each other. Near Γ they part by 2αk, with a linear coefficient α of 0.25 eV Å along [2 0 3], 0.07 along [0 1 0], and next to nothing at right angles to both. The spins keep mostly to one axis, along [0 1 0]. Their component along it makes up 93% of their squared length, with each direction of k weighted by its splitting squared. Rashba's pattern makes up 73% of the spins' squared length, with the same weights.", "The remaining notes are on the crystal's structure and ground state.", "The ground state's band edges weren't searched for again with spin–orbit coupling, so its gap with that may be too wide.", "In r²SCAN+rVV10, a gap as narrow as this crystal's is often half the real one, or less."]}, "run_times": {"this_property": ["r²SCAN single point (22 atoms, 18 k-points): 23 s on 4 vCPUs (Intel Xeon).", "r²SCAN single point (22 atoms, 64 k-points): 23 s on 16 vCPUs (AMD EPYC).", "r²SCAN single point with band energies, 2 runs (22 atoms, 50 k-points): 25 s (bands at 5 k-points) and 67 s (bands at 86 k-points) on 16 vCPUs.", "r²SCAN+SOC single point with band energies (22 atoms, 30 k-points, with a search for the band edges over many further k-points): 3.5 min on 16 vCPUs (AMD EPYC).", "Together these used 88 vCPU-minutes."]}}